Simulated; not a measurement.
{"formula": "Mg2TeS", "space_group": "P3m1", "property": "infrared spectrum", "method": {"name": "r²SCAN+rVV10, from the harmonic vibrations at Γ and the Born charges, with the response to a field in r²SCAN", "program": "dft", "known_error": "In our tests of r²SCAN on 200 measured infrared and Raman lines of 41 crystals, half of the frequencies were within 1.6% and nine in ten within 7%, soft ones worst, but no intensity was compared with a measurement."}, "notes": ["By symmetry, the optical modes are 3A1 + 3E, seen in both Raman and infrared spectra.", "Only a few kinds of bond are examined in naming a mode's motion, so it may also stretch others.", "The lines are at their harmonic, transverse frequencies. Stability away from Γ wasn't calculated. Intensities are areas, averaged over directions and for a mole of the formula as it's written. A relative one has the largest as 100. Brackets give the direction of the field that is absorbed. Only the main shares of the kinetic energy are given.", "The values leave out spin–orbit coupling.", "The remaining notes are on the crystal's structure and ground state.", "The gap in r²SCAN+rVV10 is typically 20 to 30% too narrow, by our tests.", "With spin–orbit coupling a gap in r²SCAN+rVV10 is usually too narrow, so it needn't be nearer the real one than the gap without."], "caution": "The crystal's structure or ground state is in some doubt; see the notes after the results.", "structure": {"cell": {"a": 4.275, "c": 6.96}, "sites": [["Mg", "1a", 0, 0, 0], ["Mg", "1b", "1/3", "2/3", 0.4371], ["Te", "1a", 0, 0, 0.5984], ["S", "1b", "1/3", "2/3", 0.0867]], "relaxed_in": "r²SCAN+rVV10", "starting_structure": "a calculated one from the Open Quantum Materials Database"}, "values": {"infrared_active_lines": 6, "strongest_line_cm-1": 280, "its_intensity_km_per_mol": 767, "total_intensity_km_per_mol": 1362, "highest_polar_longitudinal_frequency_cm-1": 393, "lines": [{"frequency_cm-1": 65, "symmetry": "E (⊥ c)", "relative_intensity": 0, "raman_active": true, "kinetic_energy": "S 39%, Mg 37%, Te 24%"}, {"frequency_cm-1": 192, "symmetry": "A1 (∥ c)", "relative_intensity": 3, "raman_active": true, "kinetic_energy": "Te 37%, S 37%, Mg 25%"}, {"frequency_cm-1": 244, "symmetry": "A1 (∥ c)", "relative_intensity": 36, "raman_active": true, "kinetic_energy": "Mg 82%, S 17%"}, {"frequency_cm-1": 267, "symmetry": "E (⊥ c)", "relative_intensity": 11, "raman_active": true, "kinetic_energy": "Mg 83%"}, {"frequency_cm-1": 280, "symmetry": "E (⊥ c)", "relative_intensity": 100, "raman_active": true, "kinetic_energy": "Mg 57%, S 42%", "motion": "stretches Mg–S"}, {"frequency_cm-1": 351, "symmetry": "A1 (∥ c)", "relative_intensity": 28, "raman_active": true, "kinetic_energy": "Mg 69%, S 30%", "motion": "stretches Mg–S"}]}, "ground_state": {"method": "r²SCAN+rVV10", "program": "dft", "energy_above_hull_meV_per_atom": 91, "magnetic_order": "none"}, "notes_on_the_results": {"notes": ["The Born charges, as means over directions and each element's atoms, are 1.92 for Mg, −1.77 for Te and −2.08 for S.", "The remaining notes are on the crystal's structure and ground state.", "Another structure of this formula, one from Alexandria in space group I-42d, lies 35 meV per atom below the crystal."]}, "run_times": {"this_property": ["r²SCAN+rVV10 finite-difference Γ-point phonons with their ground state (4 atoms, 196 k-points): 12 s on 16 vCPUs (AMD EPYC).", "r²SCAN DFPT permittivity and Born charges with their ground state (4 atoms, 196 k-points, further k-points of its own for the field's response): 29 s on 4 vCPUs (Intel Xeon).", "Together these used 5.1 vCPU-minutes."]}}